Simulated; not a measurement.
{"formula": "CsHgBeF6", "space_group": "C2", "property": "orbital make-up of the electronic states", "method": {"name": "r²SCAN, with Löwdin's projections of the states", "program": "our DFT code", "known_error": "In our tests on 61 crystals, our DFT code and VASP agreed within 0.05 eV on a centre and 1 point on a share nine times in ten, but another choice of orbitals often changes a share by 10 to 60% of itself, and typically moves a centre by 0.1 eV, or by 0.3 for an early metal's d and 0.7 for a metal's p."}, "notes": ["Our DFT code projects the states on free atoms' orbitals, made orthogonal by Löwdin's method, and our own script averages over energy, so counts and shares are approximate.", "A shell's centre is the mean energy of the middle 80% of its filled states, over all its element's atoms, and its marks are the means around their 10% and 90% points. Its count includes its share of the bonds, so a formally empty shell has one too.", "What a shell has below the lowest energy that is counted, as in the 2s bands of N, O and F, is left out, so its count can be short.", "Energies are from the valence-band top, and states are counted down to −12 eV, or −17 for Cs 5p and Hg 5d. A shell may have gaps between its marks, so its centre is a mean and needn't be a level. Weight in a distant band can pull a mark far out, and the centre too.", "The shares of the highest filled and the lowest empty state are means over any states that are degenerate with them. Those within 0.3 eV can differ, since a flatter band nearby can outweigh that state.", "The rest of the states lies in shells that aren't named, such as most elements' outer s, or in no orbital, as between the atoms. Most metals' empty p shells aren't projected on, so their neighbours' counts and shares take in part of that weight.", "The empty d shell of Cs isn't projected on, so the other atoms' shares take in part of that weight.", "These states are calculated without spin–orbit coupling, which would split Cs 5p and Hg 5d.", "The remaining notes are on the crystal's structure and ground state.", "r²SCAN can choose the wrong magnetic order, or give one to a crystal that really has none."], "caution": "The crystal's structure or ground state is in some doubt; see the notes after the results.", "structure": {"cell": {"a": 5.449, "b": 9.202, "c": 6.35, "beta": 89.68}, "sites": [["Cs", "2a", 0, 0, 0], ["Hg", "2b", 0, 0.3037, 0.5], ["Be", "2b", 0, 0.6297, 0.5], ["F", "4c", 0.1836, 0.5307, 0.3853], ["F", "4c", 0.1531, 0.7288, 0.6525], ["F", "4c", 0.143, 0.302, 0.7884]], "relaxed_in": "r²SCAN", "starting_structure": "a calculated one from the Alexandria database"}, "values": {"filled_shells": {"Cs 5p": {"electrons_per_atom": 6.0, "centre_eV": -4.43, "lower_mark_eV": -4.8, "upper_mark_eV": -3.2}, "Hg 5d": {"electrons_per_atom": 9.5, "centre_eV": -4.81, "lower_mark_eV": -6.0, "upper_mark_eV": -1.5}, "F 2p": {"electrons_per_atom": 5.6, "centre_eV": -2.09, "lower_mark_eV": -4.5, "upper_mark_eV": -0.8}}, "shares_within_0.3_eV_of_the_valence_band_top_percent": {"F 2p": 68, "Hg 5d": 28, "the rest": 4}, "shares_within_0.3_eV_of_the_conduction_band_bottom_percent": {"F 2p": 63, "Hg 5d": 30, "the rest": 6}, "shares_of_the_highest_filled_state_percent": {"F 2p": 68, "Hg 5d": 28, "the rest": 5}, "shares_of_the_lowest_empty_state_percent": {"F 2p": 62, "Hg 5d": 31, "the rest": 6}}, "ground_state": {"method": "r²SCAN", "program": "our DFT code", "energy_above_hull_meV_per_atom": 39, "magnetic_order": "antiferromagnetic"}, "notes_on_the_results": {"notes": ["The highest energy at which Cs 5p holds most of the states is −4.34 eV, and the next band begins 0.10 eV above that.", "The remaining notes are on the crystal's structure and ground state.", "The crystal's relaxation moved far from the starting structure.", "Where a spin is spread over several atoms, as here, the gap in r²SCAN was typically about half of HSE06's in our tests."]}, "run_times": {"this_property": ["Our DFT code, r²SCAN single point with density of states (18 atoms, 120 k-points, 540-point k-mesh for the density of states, spin-polarised): 2.3 min on 16 vCPUs (Intel Xeon)."]}}